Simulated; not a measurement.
{"formula": "Ba2Mg3InGe4", "space_group": "P-4m2", "property": "electric field gradients and quadrupole couplings", "method": {"name": "r²SCAN", "program": "dft", "known_error": "In our tests on 74 crystals, 83 quadrupole couplings of various elements lay typically 10% from the measured ones, and within 25% four times in five, though small ones can be far off."}, "notes": ["The gradients are for atoms at rest. Vzz is the tensor's principal value of largest size. A coupling is the size of eQVzz/h, for the isotope's tabulated quadrupole moment Q (Stone, IAEA, INDC(NDS)-0833, 2021). A site's number counts its element's sites in the structure's order.", "Spin–orbit coupling is left out, which can move the gradients at and beside In. In our tests it moved some heavy elements' by next to nothing, and Bi's in Bi₂Se₃ by over half."], "caution": "Some of these results are doubtful; see the notes after them.", "structure": {"cell": {"a": 4.74, "c": 11.203}, "sites": [["Ba", "2g", 0, 0.5, 0.263], ["Mg", "1a", 0, 0, 0], ["Mg", "2g", 0, 0.5, 0.6183], ["In", "1b", 0.5, 0.5, 0], ["Ge", "1c", 0.5, 0.5, 0.5], ["Ge", "1d", 0, 0, 0.5], ["Ge", "2g", 0, 0.5, 0.8615]], "relaxed_in": "r²SCAN", "starting_structure": "a calculated one from the Alexandria database"}, "values": {"sites": {"Ba": {"Vzz_1e21_V_per_m2": -1.91, "asymmetry": 0.72, "isotope": "137Ba", "quadrupole_coupling_size_MHz": 10.9, "highest_NQR_line_MHz": 5.89}, "Mg1": {"Vzz_1e21_V_per_m2": -0.4, "asymmetry": 0.0, "isotope": "25Mg", "quadrupole_coupling_size_MHz": 1.95, "highest_NQR_line_MHz": 0.584}, "Mg2": {"Vzz_1e21_V_per_m2": -0.13, "asymmetry": 0.45, "isotope": "25Mg", "quadrupole_coupling_size_MHz": 0.628, "highest_NQR_line_MHz": 0.182}, "In": {"Vzz_1e21_V_per_m2": -1.11, "asymmetry": 0.0, "Vzz_axis": "along c", "isotope": "115In", "quadrupole_coupling_size_MHz": 20.8, "highest_NQR_line_MHz": 3.46}, "Ge1": {"Vzz_1e21_V_per_m2": -15.0, "asymmetry": 0.0, "isotope": "73Ge", "quadrupole_coupling_size_MHz": 71.1, "highest_NQR_line_MHz": 11.8}, "Ge2": {"Vzz_1e21_V_per_m2": -16.0, "asymmetry": 0.0, "isotope": "73Ge", "quadrupole_coupling_size_MHz": 76.0, "highest_NQR_line_MHz": 12.7}, "Ge3": {"Vzz_1e21_V_per_m2": 8.96, "asymmetry": 0.84, "isotope": "73Ge", "quadrupole_coupling_size_MHz": 42.5, "highest_NQR_line_MHz": 6.65}}}, "ground_state": {"method": "r²SCAN", "program": "dft", "energy_above_hull_meV_per_atom": 34, "magnetic_order": "none"}, "notes_on_the_results": {"notes": ["At In, a coarser mesh of k-points changes the gradient by 5%.", "By Löwdin's projections, In's p orbital along the axis of Vzz holds 0.65 electrons, and the two across it 0.71 each on average. These counts move charge from anions to cations, so they compare only between sites with like neighbours, and to about 0.03 electron. In our tests an imbalance of under 0.2 electron followed the gradient poorly.", "At Ba, Mg1, Mg2, Ge1, Ge2 and Ge3, a coarser mesh of k-points may change the gradient by up to a quarter, or by 0.04 × 10²¹ V/m² where it is small.", "Where the asymmetry is near 1, Vzz's sign and axis say little."]}, "run_times": {"this_property": ["r²SCAN single point with electric field gradients (10 atoms, 1,568 k-points): 26 s on 16 vCPUs (AMD EPYC).", "r²SCAN single point with electric field gradients (10 atoms, 726 k-points): 49 s on 4 vCPUs (AMD EPYC).", "r²SCAN single point (10 atoms, 384 k-points): 37 s on 4 vCPUs (AMD EPYC).", "Together these used 13 vCPU-minutes."]}}